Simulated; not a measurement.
{"formula": "Li2HgP4O12", "space_group": "P2_1/c", "property": "orbital make-up of the electronic states", "method": {"name": "r²SCAN, with Löwdin's projections of the states", "program": "our DFT code", "known_error": "In our tests on 61 crystals, our DFT code and VASP agreed within 0.05 eV on a centre and 1 point on a share nine times in ten, but another choice of orbitals often changes a share by 10 to 60% of itself, and typically moves a centre by 0.1 eV, or by 0.3 for an early metal's d and 0.7 for a metal's p."}, "notes": ["Our DFT code projects the states on free atoms' orbitals, made orthogonal by Löwdin's method, and our own script averages over energy, so counts and shares are approximate.", "A shell's centre is the mean energy of the middle 80% of its filled states, over all its element's atoms, and its marks are the means around their 10% and 90% points. Its count includes its share of the bonds, so a formally empty shell has one too.", "Energies are from the valence-band top, and states are counted down to −12 eV, or −17 for Hg 5d. A shell may have gaps between its marks, so its centre is a mean and needn't be a level. Weight in a distant band can pull a mark far out, and the centre too.", "The shares of the highest filled and the lowest empty state are means over any states that are degenerate with them. Those within 0.3 eV can differ, since a flatter band nearby can outweigh that state.", "These states are calculated without spin–orbit coupling, which would split Hg 5d.", "The remaining notes are on the crystal's structure and ground state.", "The gap in r²SCAN is typically 20 to 30% too narrow, by our tests."], "caution": "Some of these results are doubtful; see the notes after them.", "structure": {"cell": {"a": 9.475, "b": 10.011, "c": 9.566, "beta": 92.06}, "sites": [["Li", "4e", 0.1095, 0.1782, 0.0014], ["Li", "4e", 0.3921, 0.1779, -0.0018], ["Hg", "4e", 0.253, 0.6877, 0.5144], ["P", "4e", 0.0361, 0.6061, 0.7947], ["P", "4e", 0.2345, 0.5378, 0.2272], ["P", "4e", 0.2696, 0.0971, 0.3009], ["P", "4e", 0.498, 0.5999, 0.8009], ["O", "4e", 0.0292, 0.7276, 0.884], ["O", "4e", 0.0329, 0.6164, 0.6395], ["O", "4e", 0.0883, 0.0063, 0.6589], ["O", "4e", 0.1714, 0.5249, 0.8502], ["O", "4e", 0.24, 0.5151, 0.3833], ["O", "4e", 0.247, 0.2136, 0.3936], ["O", "4e", 0.2573, 0.114, 0.1462], ["O", "4e", 0.2646, 0.6777, 0.1851], ["O", "4e", 0.34, 0.0627, 0.6578], ["O", "4e", 0.4208, 0.0352, 0.3465], ["O", "4e", 0.4646, 0.7111, 0.8976], ["O", "4e", 0.4806, 0.616, 0.6463]], "relaxed_in": "r²SCAN", "starting_structure": "a measured one from the Crystallography Open Database"}, "values": {"filled_shells": {"Hg 5d": {"electrons_per_atom": 9.9, "centre_eV": -4.12, "lower_mark_eV": -5.9, "upper_mark_eV": -1.7}, "P 3p": {"electrons_per_atom": 1.1, "centre_eV": -5.7, "lower_mark_eV": -10.1, "upper_mark_eV": -1.9}, "O 2p": {"electrons_per_atom": 5.0, "centre_eV": -2.93, "lower_mark_eV": -7.3, "upper_mark_eV": -0.5}}, "shares_within_0.3_eV_of_the_valence_band_top_percent": {"O 2p": 86, "Hg 5d": 10, "P 3p": 1, "the rest": 3}, "shares_within_0.3_eV_of_the_conduction_band_bottom_percent": {"O 2p": 18, "Hg 5d": 3, "P 3p": 2, "the rest": 78}, "shares_of_the_highest_filled_state_percent": {"O 2p": 77, "Hg 5d": 17, "P 3p": 1, "the rest": 5}, "shares_of_the_lowest_empty_state_percent": {"O 2p": 15, "Hg 5d": 3, "P 3p": 1, "the rest": 81}}, "ground_state": {"method": "r²SCAN", "program": "our DFT code", "energy_above_hull_meV_per_atom": 0, "magnetic_order": "none"}, "notes_on_the_results": {"notes": ["What a shell has below the lowest energy that is counted, as in the 2s bands of N, O and F, is left out, so its count can be short. That limit may run through a band here, so the marks and centres of P 3p may depend on it.", "The rest of the states lies in shells that aren't named, such as most elements' outer s, or in no orbital, as between the atoms. At the conduction-band bottom it is so large that the named shells are a poor description. Most metals' empty p shells aren't projected on, so their neighbours' counts and shares take in part of that weight."]}, "run_times": {"this_property": ["Our DFT code, r²SCAN single point with density of states (76 atoms, 3×3×3 k-mesh, 6×6×6 k-mesh for the density of states): 4.6 min on 16 vCPUs (AMD EPYC)."]}}